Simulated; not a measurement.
{"formula": "NaPb2BiSe4", "space_group": "P2/m", "property": "orbital make-up of the electronic states", "method": {"name": "r²SCAN+rVV10, with Löwdin's projections of the states", "program": "our DFT code", "known_error": "In our tests on 61 crystals, our DFT code and VASP agreed within 0.05 eV on a centre and 1 point on a share nine times in ten, but another choice of orbitals often changes a share by 10 to 60% of itself, and typically moves a centre by 0.1 eV, or by 0.3 for an early metal's d and 0.7 for a metal's p."}, "notes": ["Our DFT code projects the states on free atoms' orbitals, made orthogonal by Löwdin's method, and our own script averages over energy, so counts and shares are approximate.", "A shell's centre is the mean energy of the middle 80% of its filled states, over all its element's atoms, and its marks are the means around their 10% and 90% points. Its count includes its share of the bonds, so a formally empty shell has one too.", "Energies are from the valence-band top, and states are counted down to −17 eV. A shell may have gaps between its marks, so its centre is a mean and needn't be a level. Weight in a distant band can pull a mark far out, and the centre too.", "The shares of the highest filled and the lowest empty state are means over any states that are degenerate with them. Those within 0.3 eV can differ, since a flatter band nearby can outweigh that state.", "The rest of the states lies in shells that aren't named, such as most elements' outer s, or in no orbital, as between the atoms. Most metals' empty p shells aren't projected on, so their neighbours' counts and shares take in part of that weight.", "These states are calculated without spin–orbit coupling, which would split Bi 6p, Pb 6p and Se 4p, and could mix or swap the make-up of the band edges.", "The remaining notes are on the crystal's structure and ground state.", "Without spin–orbit coupling, the gap in r²SCAN+rVV10 of a compound of Pb, Bi or Po can be far wider than the real one, as it is in PbTe and Bi₂Te₃.", "With spin–orbit coupling a gap in r²SCAN+rVV10 is usually too narrow, so it needn't be nearer the real one than the gap without."], "structure": {"cell": {"a": 7.347, "b": 4.265, "c": 7.373, "beta": 108.75}, "sites": [["Na", "1a", 0, 0, 0], ["Pb", "1e", 0.5, 0.5, 0], ["Pb", "1g", 0.5, 0, 0.5], ["Bi", "1f", 0, 0.5, 0.5], ["Se", "2m", 0.2361, 0, 0.747], ["Se", "2n", 0.2411, 0.5, 0.2502]], "relaxed_in": "r²SCAN+rVV10", "starting_structure": "a calculated one from the Alexandria database"}, "values": {"filled_shells": {"Pb 6s": {"electrons_per_atom": 1.9, "centre_eV": -7.33, "lower_mark_eV": -9.5, "upper_mark_eV": -1.4}, "Pb 6p": {"electrons_per_atom": 1.6, "centre_eV": null, "lower_mark_eV": null, "upper_mark_eV": -1.6}, "Bi 6s": {"electrons_per_atom": 2.0, "centre_eV": -10.74, "lower_mark_eV": -13.8, "upper_mark_eV": -4.7}, "Bi 6p": {"electrons_per_atom": 2.3, "centre_eV": null, "lower_mark_eV": null, "upper_mark_eV": -1.9}, "Se 4p": {"electrons_per_atom": 4.7, "centre_eV": -2.28, "lower_mark_eV": -5.0, "upper_mark_eV": -0.8}}, "shares_within_0.3_eV_of_the_valence_band_top_percent": {"Se 4p": 76, "Pb 6s": 16, "Pb 6p": 2, "Bi 6p": 2, "Bi 6s": 1, "the rest": 3}, "shares_within_0.3_eV_of_the_conduction_band_bottom_percent": {"Bi 6p": 38, "Pb 6p": 33, "Se 4p": 11, "Pb 6s": 1, "Bi 6s": 1, "the rest": 17}, "shares_of_the_highest_filled_state_percent": {"Se 4p": 78, "Pb 6s": 18, "Bi 6p": 1, "the rest": 3}, "shares_of_the_lowest_empty_state_percent": {"Bi 6p": 44, "Pb 6p": 34, "Se 4p": 3, "the rest": 20}}, "ground_state": {"method": "r²SCAN+rVV10", "program": "our DFT code", "energy_above_hull_meV_per_atom": 31, "magnetic_order": "none"}, "notes_on_the_results": {"notes": ["Part of Pb 6p lies far down, among the s bands, which pull its lower mark down to −12.6 eV, and can pull its centre too, which comes out at −3.96 eV, so neither is given as a value.", "Part of Bi 6p lies far down, among the s bands, which pull its lower mark down to −10.7 eV, and can pull its centre too, which comes out at −4.12 eV, so neither is given as a value.", "The remaining notes are on the crystal's structure and ground state.", "Spin–orbit coupling takes the ground state's density of states at the Fermi level from 0.00 to 0.02 per eV per atom."]}, "run_times": {"this_property": ["Our DFT code, r²SCAN+rVV10 single point with density of states (8 atoms, 175 k-points, 832-point k-mesh for the density of states): 19 s on 16 vCPUs (Intel Xeon)."]}}